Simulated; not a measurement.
{"formula": "CuInHfSe2S", "space_group": "Cmcm", "property": "relaxed structure and formation energy", "method": {"name": "r²SCAN", "program": "dft", "known_error": "On compounds other than oxides and halides in our tests, it missed measured formation enthalpies by 0.06 eV per atom and volumes by 1.6% on average. Its competing phases and elements may have used any of our builds. Put on one zero, their energies agreed within 0.13 meV per atom in nine of ten, but about one magnetic run in fifty ended in another state."}, "notes": ["A learned potential took the relaxation's first steps, and DFT finished it. No distortion of lower symmetry was looked for, except any that an order of spins or orbitals brings, so the crystal may be unstable against one.", "The values with spin–orbit coupling rest on a further run, with no atom moved. All the others leave it out.", "The hull is built from a list of measured and predicted phases of these elements, in the same method. Most of those were relaxed by a learned potential and then loosely by DFT, which in a few left the potential's cell as it was.", "In our tests the cohesive energies of 22 transition metals missed by 0.4 eV per atom on average, and a compound carries its elements' errors in proportion.", "Our list of phases has no other structure of this formula, so none was compared.", "r²SCAN puts Cu's and Ag's filled d levels too high, so such a compound's gap is typically 0.6 to 1.1 eV too narrow, and can close."], "structure": {"cell": {"a": 3.787, "b": 14.353, "c": 9.839}, "sites": [["Cu", "4c", 0, 0.4644, 0.25], ["In", "4c", 0, 0.7316, 0.25], ["Hf", "4a", 0, 0, 0], ["Se", "8f", 0, 0.3706, 0.0474], ["S", "4c", 0, 0.0574, 0.25]], "relaxed_in": "r²SCAN", "before_relaxation": {"source": "a calculated one from the Open Quantum Materials Database", "space_group": "Cmcm", "cell": {"a": 3.783, "b": 14.304, "c": 9.805}, "sites": [["Cu", "4c", 0, 0.4666, 0.25], ["In", "4c", 0, 0.7411, 0.25], ["Hf", "4a", 0, 0, 0], ["Se", "8f", 0, 0.3688, 0.0472], ["S", "4c", 0, 0.061, 0.25]]}}, "values": {"formation_energy_eV_per_atom": -0.996, "energy_above_hull_meV_per_atom": 71, "cohesive_energy_eV_per_atom": 4.44, "band_gap_eV": 0.73, "gap_is_direct": true, "least_direct_gap_eV": 0.73, "density_g_per_cm3": 6.79, "volume_Å3_per_atom": 22.28, "magnetic_order": "none", "formation_energy_with_spin_orbit_eV_per_atom": -0.991, "band_gap_with_spin_orbit_eV": 0.72, "least_direct_gap_with_spin_orbit_eV": 0.72, "dimensions_of_bonding": 3, "is_polar": false, "nearest_neighbours_Å": {"Cu–S": 2.32, "Cu–Se": 2.41, "Hf–S": 2.59, "In–S": 3.14}, "neighbours": {"Cu": "2 S at 2.32 Å, 2 Se at 2.41 Å and 4 Hf at 3.15 Å [CuS₂Se₂ tetrahedron]", "In": "2 S at 3.14 Å and 6 Se (2 at 3.27 and 4 at 3.40 Å)", "Hf": "2 S at 2.59 Å, 4 Se at 2.69 Å, 4 Cu at 3.15 Å and 2 Hf at 3.79 Å [HfS₂Se₄ octahedron, angles 87 to 93°]", "Se": "1 Cu at 2.41 Å, 2 Hf at 2.69 Å and 3 In (1 at 3.27 and 2 at 3.40 Å)", "S": "2 Cu at 2.32 Å (110° apart), 2 Hf at 2.59 Å and 2 In at 3.14 Å"}, "shortest_distances_of_other_pairs_Å": {"Cu–Cu": 3.79, "In–In": 3.79, "Cu–In": 3.84}, "lowest_mixture_of_other_formulas": [{"formula": "InSe", "space_group": "P6_3/mmc", "share_of_atoms": 0.333, "formation_energy_eV_per_atom": -0.682, "structure_is_from": "the Materials Project"}, {"formula": "HfS2", "space_group": "P-3m1", "share_of_atoms": 0.25, "formation_energy_eV_per_atom": -1.804, "structure_is_from": "the Materials Project"}, {"formula": "HfSe2", "space_group": "P-3m1", "share_of_atoms": 0.25, "formation_energy_eV_per_atom": -1.554, "structure_is_from": "the Materials Project"}, {"formula": "Cu", "share_of_atoms": 0.167}], "energy_above_that_mixture_meV_per_atom": 71}, "notes_on_the_results": {"notes": ["Through its 2 Se and 2 S, Cu shares edges with 3 In and 4 Hf, and corners with 2 Cu (Cu–S–Cu 110°) and 4 In. Through its 6 Se and 2 S, In shares faces with 2 In, edges with 3 Cu, 4 In and 6 Hf, and corners with 4 Cu and 4 Hf. Through its 4 Se and 2 S, Hf shares edges with 4 Cu, 6 In and 2 Hf, and corners with 4 In and 2 Hf (Hf–S–Hf 143°).", "The formation energy is relative to fcc Cu, tetragonal In, hcp Hf, trigonal Se and orthorhombic S₈.", "No moments survive from a start with parallel spins.", "The band gap is direct, at Γ."]}, "run_times": {"relaxation_and_ground_state": ["The learned potential PET-MAD, first guess at the structure, which DFT may not use (12 atoms): 16 s on 4 vCPUs (AMD EPYC).", "r²SCAN single point, 3 runs (12 atoms): from 15 s (81 k-points) to 24 s (192 k-points) on 4 vCPUs (AMD EPYC), summing to 56 s.", "r²SCAN relaxation, 2 runs (12 atoms): 13 s (80 k-points, 8 steps) and 13 s (144 k-points, 2 steps) on 16 vCPUs (AMD EPYC).", "r²SCAN single point with band energies (12 atoms, 96 k-points, bands at 99 k-points): 16 s on 16 vCPUs (AMD EPYC).", "r²SCAN single point with band energies (12 atoms, 96 k-points, bands at 4 k-points): 17 s on 4 vCPUs (AMD EPYC).", "r²SCAN+SOC single point with band energies (12 atoms, 81 k-points, bands at 10 k-points): 14 s on 16 vCPUs (AMD EPYC).", "Together these used 21 vCPU-minutes."]}}